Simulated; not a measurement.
{"formula": "Ag8SiS6", "space_group": "Pna2_1", "property": "the band gap in the modified Becke–Johnson potential, a semilocal stand-in for a hybrid", "method": {"name": "the mBJ potential, starting from the crystal as relaxed in r²SCAN", "program": "VASP 6.6.1", "run_in": "mBJ", "in_general": "Tran and Blaha's potential (2009) is made for gaps. It is self-consistent on the ground state's structure and magnetic order, without spin–orbit coupling. In our tests against measured gaps, it erred by 0.2 eV without bias for 29 common s–p semiconductors, where r²SCAN was 0.55 too low. mBJ averaged 0.7 too low for wide-gap insulators, 0.4 for empty d shells and 1.3 for copper(I). Open d shells can be far off. VASP gives the potential and its levels, and our own scripts find the band edges.", "caveats": ["The authors of mBJ fitted its two parameters to the measured band gaps of 23 solids, and this crystal may have been among them."]}, "values": {"band_gap_in_mBJ_in_eV": 1.59, "excess_of_the_least_direct_gap_over_the_band_gap_in_mBJ_in_eV": 0}, "structure": {"cell": {"a": 15.084, "b": 7.463, "c": 10.571}, "sites": [["Ag", "4a", 0.0125, 0.0155, 0], ["Ag", "4a", 0.0611, 0.2333, 0.2249], ["Ag", "4a", 0.0684, 0.5717, 0.9063], ["Ag", "4a", 0.0888, 0.607, 0.5813], ["Ag", "4a", 0.1325, 0.2682, 0.7569], ["Ag", "4a", 0.2243, 1.0028, 0.9708], ["Ag", "4a", 0.2308, 0.8765, 0.5767], ["Ag", "4a", 0.2404, 0.6299, 0.7915], ["Si", "4a", 0.1233, 0.732, 0.2378], ["S", "4a", 0.0075, 0.7275, 0.1214], ["S", "4a", 0.1137, 0.8259, 0.7559], ["S", "4a", 0.1214, 0.502, 0.3589], ["S", "4a", 0.1204, 0.269, -0.0058], ["S", "4a", 0.1275, 0.9642, 0.3579], ["S", "4a", 0.236, 0.728, 0.1166]], "relaxed_in": "r²SCAN", "starting_structure": "a measured one from the Crystallography Open Database"}, "notes_on_the_results": {"notes": ["Band gap in mBJ, by VASP, on the structure that r²SCAN gave: 1.59 eV, direct, at Γ.", "The potential's strength c, which follows from the cell's mean of |∇ρ|/ρ, is 1.28. Becke and Johnson's own potential has c = 1.", "Band gap in r²SCAN itself, by our DFT code in the ground state: 1.08 eV, direct, at Γ."]}, "run_times": {"this_calculation": ["VASP, mBJ ground state and band-edge search (60 atoms, 12 k-points): 2.9 h on 16 vCPUs (AMD EPYC)."]}}